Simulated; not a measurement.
{"formula": "Ni3Ge0.25Fe0.75", "space_group": "Pm-3m", "property": "random alloy", "of": {"alloy": "Ni3Ge1-xFex", "x": 0.75}, "method": {"name": "r²SCAN on a special quasirandom cell of 64 atoms, at 0 K and without the entropy of mixing", "program": "The DFT code, and icet 4.0 for the arrangement", "known_error": "We have no test on such alloys, and in our tests on eight alloys of two metals, the mixing energy missed the measured or fitted one by 17 meV per atom on average, and by 48 in Cu–Au."}, "notes": ["Those differ slightly, which adds to the error of any difference between the runs, and can by itself fail a check.", "In our tests on metals, r²SCAN made strong magnets' moments 14% too large on average, and gave moments to many that have no magnetic order, which can also shift a mixing energy.", "The cell holds only 4 Ge atoms, so it is a rough stand-in for a random alloy.", "The distances are means over each shared site's 12 nearest atoms.", "r²SCAN puts the magnetic metals Cr, Fe and Co too low in energy beside many of their compounds, so one that has been made can seem unstable, most of all where that element is among its competing phases. In our tests, the formation energies of CoSb, Co₂P, Zr₂Co, HfCo₂, FeGe, FeSi and Cr₃Si lay about 0.1 to 0.2 eV per atom above measured ones, but those of Pt's alloys with Cr or Fe (CrPt₃, FePt, FePt₃ and Fe₃Pt) lay about as far below."], "caution": "Some of these results are doubtful; see the notes after them.", "values": {"mixing_energy_meV_per_atom": 11.7, "interaction_parameter_eV_per_shared_site": 0.25, "formation_energy_eV_per_atom": -0.147, "net_spin_moment_μB_per_atom": 1.06, "mean_sizes_of_spin_moments_in_atomic_spheres_μB": {"Ni": 0.7, "Fe": 3.21}, "density_g_per_cm3": 8.98, "volume_Å3_per_atom": 10.92, "volume_above_vegards_law_percent": 0.2, "mean_nearest_neighbour_distances_Å": {"Ni–Ge": 2.5, "Ni–Fe": 2.49}}, "structure": {"cell": {"a": 3.521}, "sites": [["Ni", "3c", 0, 0.5, 0.5], [{"Ge": 0.25, "Fe": 0.75}, "1a", 0, 0, 0]], "relaxed_in": "r²SCAN", "starting_structure": "one between the relaxed Ni3Ge and FeNi3, both begun in the structure of Ni3Ge, which is a calculated one from the Materials Project"}, "ground_state": {"method": "r²SCAN", "program": "dft", "energy_above_hull_meV_per_atom": 12}, "notes_on_the_results": {"notes": ["The mixing energy takes the end members on the cell's own k-points, and would be 11.2 meV per atom with them on their usual meshes. In our tests on small cells of metals, the k-points left errors of up to 4 meV per atom in the mixing energy.", "The cell's spins were started in the ferromagnetic order that was found for FeNi3. No other start was tried, so a lower state may exist, and a real alloy's spins may be disordered. The mixing energy is taken from each end member's own lowest state, which for Ni3Ge has no moments.", "The structure is the supercell's average, in Ni3Ge's symmetry, and the atoms lie up to 0.03 Å from its sites. A learned potential took the relaxation's first steps, and DFT finished it.", "The formation energy is relative to ferromagnetic fcc Ni, ferromagnetic bcc Fe and diamond Ge.", "Another structure of this formula, one from Alexandria in space group P4/mmm, lies 3 meV per atom below the crystal, which counts as a tie, and has nearly the same volume."]}, "run_times": {"this_property": ["r²SCAN single point, 23 runs: from 3 s (4 atoms, 256 k-points, spin-polarised) to 27 s (8 atoms, 432 k-points, spin-polarised, light settings) on 4 vCPUs, summing to 4.3 min.", "r²SCAN single point (64 atoms, 5×5×5 k-mesh, spin-polarised): 7.3 min on 32 vCPUs (AMD EPYC).", "r²SCAN relaxation, 2 runs (4 atoms, 864 k-points, spin-polarised): 9 s (4 steps) and 27 s (5 steps) on 4 vCPUs (AMD EPYC).", "r²SCAN relaxation, 4 runs (spin-polarised): from 8 s (4 atoms, 4,394 k-points, 4 steps) to 11 min (64 atoms, 4×4×4 k-mesh, 4 steps) on 16 vCPUs, summing to 11 min.", "r²SCAN single point with band energies, 2 runs (4 atoms, bands at 176 k-points): 5 s (11×11×11 k-mesh) and 23 s (5,324 k-points, spin-polarised) on 4 vCPUs (AMD EPYC).", "The learned potential PET-OMat, first guess at the structure, which DFT may not use (4 atoms): 7 s on 4 vCPUs (Intel Xeon).", "r²SCAN single point (4 atoms, 686 k-points, spin-polarised, light settings): 8 s on 4 vCPUs (AMD EPYC).", "The learned potential PET-OMat, relaxations of the shaken end members, with the choice of their supercell (64 atoms): 14 s on 4 vCPUs (Intel Xeon).", "icet and the learned potential PET-OMat, search for a special quasirandom structure, and its relaxation to start DFT from (64 atoms): 16 s on 4 vCPUs (Intel Xeon).", "Together these used 7.3 vCPU-hours.", "Its runs, timed or not, include those on its pure end members."]}}